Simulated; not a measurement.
{"property": "adsorption energy", "adsorbate": "HCl", "adsorbate_name": "hydrogen chloride", "adsorbate_formula": "HCl", "surface": "dried amorphous SiO₂, with strained, exposed Si and 1.4 free OH per nm²", "series": ["Adsorption of the hydrides of Si, P, S and Cl on dried amorphous SiO₂, with strained, exposed Si and 1.4 free OH per nm², changing the element", "Adsorption of the hydrogen halides on dried amorphous SiO₂, with strained, exposed Si and 1.4 free OH per nm², changing the halogen", "Adsorption of chlorinating gases on dried amorphous SiO₂, with strained, exposed Si and 1.4 free OH per nm², changing the gas", "Adsorption of HCl on amorphous SiO₂, changing how the surface is ended"], "definition": "The energy of the slab with one adsorbate, less those of the relaxed clean slab and the free adsorbate, so that a negative one means binding. It has no zero-point, thermal or spin–orbit term.", "method": "Plane-wave PAW DFT, with a dipole correction and Gaussian smearing of 0.01 eV, extrapolated to none. r²SCAN+rVV10 relaxed the slabs at a cutoff of 570 eV with the Γ point. rev-vdW-DF2, RPBE-D3, HSE06-D3 and ωB97M-V are self-consistent single points on those structures, at 510 eV (570 for ωB97M-V). D3 is the dftd3 library's, with zero damping for RPBE and Becke–Johnson damping for HSE06. The free adsorbate is in a box, at Γ. The DFT code's cutoffs are the middle of a smooth edge, and its single points have its search for lower electronic states. The slab's runs have no spin, and that with the adsorbate was tested for a magnetic state.", "slab": "The slab was cut from a glass that the learned potential PET-MAD-S 1.6 quenched from the melt, and that r²SCAN+rVV10 relaxed to zero stress. Its lower part is held, and the cut bonds there are capped with H or OH. That potential chose which silanols to condense, and annealed the top, and r²SCAN+rVV10 then chose among several forms. Its cell has 58 O, 29 Si and 8 H, and one adsorbate on one side, which is 0.69 per nm².", "search": "The learned potential PET-MAD with D3 proposed poses from 80 starts and 24 further moves. DFT took a few steps in 10 trials, and went on to relax 4. The search was for the whole molecule, and didn't look for its reactions, whose products may lie much lower. Starts were put in contact, so a barrier may lie between the gas and a structure here.", "known_errors": "Against 14 measured energies of small molecules on hydroxylated silica, r²SCAN+rVV10 failed our check. It missed them by 0.51 eV on average (95% of their mean), mostly binding too strongly, and changes between like cases by 0.30 eV (326%). The other methods' errors in the energies were 83% in rev-vdW-DF2, 78% in RPBE-D3, 101% in HSE06-D3 and 93% in ωB97M-V. All but one of those cases set a powder against the best site of a small patch of glass, which has deep hollows and strained Si. They leave out additions across a Si–O bond, by a rule made after the first results. On quartz, the one crystal, r²SCAN+rVV10's error was 5%. None of those adsorbates had Cl. In 76 adsorptions of molecules on silicon and, less often, its oxide and nitride, mostly weak ones, the mean differences from our values corrected to CCSD(T) were 8% (0.05 eV) for r²SCAN+rVV10, 10% for rev-vdW-DF2, 12% for ωB97M-V, 15% for RPBE-D3 and 17% for HSE06-D3. In 70 random cases, two searches that were at least as thorough as this one differed by over 0.05 eV in five (by up to 1.2 eV, or about 50%), and in a sixth only one of them found a minimum with the molecule whole. So a lower structure is missed in a few per cent or more. In 25 cases, 1.3 to 2 times the area moved the energy by 0.02 eV on average (1%), and 0.19 at most. In 27 cases on nine crystalline faces, a slab half as thick again moved it by 0.01 eV on average (1%) and 0.08 at most, but on rutile TiO₂(110) the thickness moved it by up to 0.3 eV (12%). ", "notes": ["This is one patch of 1.5 nm² of one glass, whose sites differ from each other and from other patches'. It has strained small rings, and hollows about 5 Å deep. Its two silanols are a vicinal pair, with no hydrogen bond. One top Si is strongly flattened, and may be unusually reactive.", "The energies here count from a higher, metastable form."], "adsorption_energy_eV": {"r²SCAN+rVV10": -0.49, "rev-vdW-DF2": -0.44, "RPBE-D3": -0.36, "HSE06-D3": -0.49, "ωB97M-V": -0.41}, "agreement": "The 5 functionals agree on the sign. They span 0.13 eV, or 27% of r²SCAN+rVV10's value.", "in_r²SCAN+rVV10": {"geometry": {"about": "A bond here is a distance within 0.4 Å of the sum of two covalent radii, or 0.3 Å with H.", "binding": "No atom of it is within bonding distance of the surface. It donates 1 hydrogen bond and accepts 1 hydrogen bond. Within the slab 1 Si–O bond formed.", "hydrogen_bonds_ang": [{"adsorbate Cl–H···O": 1.62}, {"surface O–H···Cl": 2.31}], "height_of_its_lowest_Cl_over_the_outermost_O_ang": -0.34, "its_most_changed_bonds_free_and_adsorbed_ang": {"Cl–H": [[1.278, 1.332]]}, "largest_move_in_the_slab_but_for_H_ang": {"O": 0.4}, "shortest_distance_to_its_periodic_images_ang": 11.11}, "parts_of_the_energy_eV": {"straining_the_slab": 0.1, "straining_the_adsorbate": 0.04, "joining_the_two_in_those_shapes": -0.63}, "rVV10's_term_within_the_whole_eV": -0.18, "bader_charges_e": {"net_on_the_adsorbate's_atoms": -0.03, "at_its_closest_bonds_before_and_after": {"adsorbate H": [0.29, 0.42], "surface O (which had bonds to 2 Si)": [-1.68, -1.63], "surface H (which had bonds to 1 O)": [0.61, 0.62], "adsorbate Cl": [-0.29, -0.45]}}, "dipole_of_the_free_adsorbate_debye": 1.12, "shift_of_the_vacuum_level_on_adsorption_eV": 0.45, "vibrations": {"about": "Harmonic and unscaled. The slab is fixed. Modes against the surface are rough, and those under 100 cm⁻¹ aren't listed.", "free_per_cm": [2974], "adsorbed_per_cm": [2247, 744, 617, 130], "change_of_zero_point_energy_on_adsorption_eV": 0.06}, "other_relaxed_structures": [{"binding": "No atom of it is within bonding distance of the surface. It donates 1 hydrogen bond and accepts 1 hydrogen bond.", "energy_from_the_same_zero_eV": -0.38}, {"binding": "No atom of it is within bonding distance of the surface. It donates 1 hydrogen bond.", "energy_from_the_same_zero_eV": -0.37}, {"binding": "No atom of it is within bonding distance of the surface. It accepts 1 hydrogen bond.", "energy_from_the_same_zero_eV": -0.31}], "structure": {"about": "In Å, from the slab's nearest atom, with z along the outward normal.", "cell_ang": [[12.048, 0.0, 0.0], [-0.184, 12.041, 0.0], [0.0, 0.0, 27.0]], "adsorbate": ["Cl 2.13 0.41 2.01", "H 1.15 0.25 1.11"], "nearest_atoms_of_the_slab": ["O 0.00 0.00 0.00", "H 1.73 2.66 2.36", "Si 0.13 0.68 -1.44", "Si -1.25 -1.09 0.58", "O -1.73 0.19 1.54", "O -0.14 -2.34 0.53", "O 2.12 -1.76 -0.93", "O 1.46 1.55 -1.61", "O 1.84 3.62 2.45", "O 3.75 0.29 -1.13", "Si 1.08 -2.90 -0.43", "Si 3.07 1.70 -1.60", "Si 3.67 -1.34 -1.19", "O 0.01 -0.57 -2.47"]}}, "orbital_levels_from_the_vacuum_eV": {"about": "A thin slab's edges differ from a thick crystal's, and may be those of either face. An empty level within 1.2 eV of the vacuum is left out.", "r²SCAN+rVV10": {"clean_slab_over_the_whole_zone": {"highest_filled": -8.0, "lowest_empty": -2.19}, "free_adsorbate": {"highest_filled": -8.34}, "with_the_adsorbate_on_the_mesh": {"highest_filled": -8.11, "lowest_empty": -2.4, "shares_of_those_on_the_adsorbate": [0.01, 0.01]}}, "HSE06": {"clean_slab_over_the_whole_zone": {"highest_filled": -8.93, "lowest_empty": -2.01}, "free_adsorbate": {"highest_filled": -9.09}, "with_the_adsorbate_on_the_mesh": {"highest_filled": -9.03, "lowest_empty": -2.18, "shares_of_those_on_the_adsorbate": [0.05, 0.02]}}}, "runs_below": "They are those on the slab with its adsorbate, and any that ran out of memory. The references' had like inputs, and are left out with their warnings. The first steps were stopped after six on purpose, which the DFT code can call a failure.", "run_times": ["search for poses with the learned potential PET-MAD-S 1.6.0 and D3 (97 atoms): 1,236 s on 16 vCPUs (AMD EPYC).", "r²SCAN+rVV10 first steps from several poses in the DFT code, 3 runs (97 atoms): 133 to 246 s each on 8 vCPUs (AMD EPYC).", "r²SCAN+rVV10 relaxation, 4 runs (97 atoms): 71 to 137 s each on 8 vCPUs (AMD EPYC).", "r²SCAN+rVV10 forces at displaced structures, for vibrations, in the DFT code (97 atoms): 268 s on 8 vCPUs (AMD EPYC).", "r²SCAN+rVV10 single point, 4 runs (97 atoms): 81 to 150 s each on 8 vCPUs (AMD EPYC).", "rev-vdW-DF2 and RPBE single points (97 atoms): 32 s on 8 vCPUs (Intel Xeon).", "HSE06 single point (97 atoms): 11 s on one H200.", "ωB97M-V single point (97 atoms): 19 s on one H200."]}